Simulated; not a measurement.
{"formula": "Tb3CuSiSe7", "space_group": "P6_3", "property": "point defect", "of": {"defect": "Si vacancy"}, "method": {"name": "r²SCAN supercell at one k-point, searched from several starting structures in PBEsol, corrected for its size, and set against HSE06's band edges", "program": "VASP 6.6.1, with our DFT code for the band edges and the permittivity, and pydefect 0.10.1 for the correction"}, "notes": ["Charges from +2 to −4 were calculated, in a supercell of 48 atoms whose images lie 10.3 Å apart. There, at one mean-value k-point, away from Γ, VASP relaxed 47 defect structures with PBEsol, and then, with r²SCAN, the best at each charge that the defect held. A relaxation stops, often at its first step in the second functional, once it is predicted to gain under 4 meV more in the first or 8 meV in the second, and that gain is counted. One that runs out of steps may have up to 50 meV left. The size correction (after Kumagai and Oba) uses a static permittivity of 15.8 to 17.4 by axis.", "Aligned by the mean electrostatic potential, HSE06's valence-band top lies 0.39 eV below r²SCAN's, and its conduction-band bottom 0.12 eV above r²SCAN's, whose gap is 1.84 eV with the supercell's settings. The 4f electrons of Tb are held in the core, so any band edge, level or trapping that they would bring is left out. Unless it is said below, a deep level stays put while those edges move, so its depth changes by that edge's shift.", "At a charge of −2 or above, the vacancy's holes can bond the anions around it in many ways. So further starting structures brought those anions together, or moved one towards the empty site. The most promising new structures, if any, were also relaxed in r²SCAN, and count where it finds them clearly lower. A still lower one isn't ruled out.", "The remaining notes are on the crystal's structure and ground state.", "Tb is calculated as trivalent, with its 4f electrons held in the core, so their moment and levels are left out. Its PAW file is pslibrary's, regenerated with an added f projector that was set by agreement with VASP.", "r²SCAN puts Cu's and Ag's filled d levels too high, so such a compound's gap is typically 0.6 to 1.1 eV too narrow, and can close."], "caution": "Some of these results are doubtful; see the notes after them.", "values": {"host_band_gap_eV": 2.35, "stable_charges": [1, 0, -2, -4], "further_charges_may_be_stable": true, "transition_levels": [{"charges": "+1/0", "above_valence_band_eV": null, "below_conduction_band_eV": null}, {"charges": "0/-2", "above_valence_band_eV": null, "below_conduction_band_eV": null}, {"charges": "-2/-4", "above_valence_band_eV": 1.45, "below_conduction_band_eV": 0.91}], "formation_energy_with_fermi_level_at_valence_band_top_eV": {"+1": null, "0": 2.35, "-2": 4.32, "-3": 5.85, "-4": 7.21}, "formation_energy_with_fermi_level_in_mid_gap_eV": 1.97, "growth_for_these_energies": {"favours_the_defect": "most", "chemical_potentials_from_elements_at_0_K_eV": {"Si": -1.52}, "in_equilibrium_with": ["solid Cu₃SiSe₄ from OQMD", "solid SiSe₂ (structure by analogy)", "solid Tb₈Se₁₅ from the Materials Project"]}, "opposite_growth": {"chemical_potentials_from_elements_at_0_K_eV": {"Si": 0.0}, "in_equilibrium_with": ["elemental Si"], "adds_to_formation_energy_eV": 1.52}, "unpaired_electrons": {"+1": 1, "0": 0, "-2": 0, "-4": 0}, "capture_of_a_carrier": {"charge_before": -4, "captures": "hole", "zero_phonon_line_eV": 1.37, "relaxation_energy_eV": 0.14, "mean_phonon_energy_meV": 14, "huang_rhys_factor": 9.9, "classical_barrier_to_nonradiative_capture_eV": 2.71, "emission_peak_if_radiative_eV": 1.23, "emission_width_at_300_K_eV": 0.2}}, "structure": {"cell": {"a": 10.329, "c": 6.017}, "sites": [["Tb", "6c", 0.1328, 0.3562, 0], ["Cu", "2a", 0, 0, 0.452], ["Si", "2b", "1/3", "2/3", 0.5903], ["Se", "2b", "1/3", "2/3", 0.2162], ["Se", "6c", 0.0985, 0.2595, 0.468], ["Se", "6c", 0.1017, 0.5794, 0.7425]], "relaxed_in": "r²SCAN", "starting_structure": "a calculated one from the Materials Project"}, "ground_state": {"method": "r²SCAN", "program": "our DFT code", "energy_above_hull_meV_per_atom": 0, "magnetic_order_without_4f_moments": "none"}, "notes_on_the_results": {"notes": ["The level (−2/−4) takes more than one electron at once, but there the charge −3 lies 0.08 eV higher, so near that a negative U isn't shown. It isn't clear whether one of its orbitals shifts with a band edge from r²SCAN to HSE06, which leaves its donor level (between 1.52 and 2.35 eV below the conduction-band bottom), its acceptor level and its level (+2/+1) unsettled.", "At a charge of −4, its 4 nearest Se (at first 2.25 to 2.28 Å away) move about 0.1 Å outwards. At a charge of −2, one Se atom nearby moves 1.0 Å, and then has 1 Se at 2.45 Å. At a charge of 0, one Se atom nearby moves 1.5 Å towards the site, and then has 2 Se at 2.42 Å. At a charge of +1, with one unpaired electron and 74% of the atoms' spin on two Se, one Se atom nearby moves 1.8 Å, into the empty site, and then has 2 Se at 2.40 Å. At a charge of +2, one Se atom nearby moves 2.1 Å, into the empty site, and then has 3 Se at 2.38 to 2.42 Å.", "At a charge of −4 the defect can capture a hole from the valence-band top, which frees 1.37 eV. The atoms then move, by 2.4 amu^½ Å in mass-weighted distance, and give 0.14 eV to phonons, so the emission peaks at 1.23 eV. Of that relaxation, 0.05 eV is the correction for the cell's size, mostly for the ions' polarisation beyond it. The motion and its forces are only those within the cell. By the forces that set off that motion, the phonons' mean energy is 14 meV, and so the Huang–Rhys factor is 9.9. That makes the band 0.10 eV wide at half its height in the cold, and 0.20 eV at 300 K. The two states' parabolas cross 2.7 eV up, which is the classical barrier to capture without light. Any error in HSE06's gap passes into these energies. This capture is at the level (−3/−4), 1.37 eV above the valence-band top and 0.99 eV below the conduction-band bottom. That isn't among the levels above, since the state at a charge of −3 misses being stable by 0.08 eV where it comes nearest. In that state, with one unpaired electron and 33% of the atoms' spin on one Se, its 4 nearest Se (at first 2.25 to 2.28 Å away) move about 0.05 Å outwards. Stiff modes rule the phonons' mean energy, so the Huang–Rhys factor is a lower bound. In our tests in GaN, this method's emission peaks were 0.15 to 0.9 eV too low.", "The energy at a charge of +2 turns on whether one of its orbitals shifts with a band edge from r²SCAN to HSE06, so neither that nor its levels are settled. With the Fermi level at the conduction-band bottom, Cu on Si's site and a distant vacancy of Cu together cost 1.4 eV less, so there this vacancy may turn into such a pair. Whether a charge more positive than +1 is stable isn't known, since that turns on an energy that this method can't give.", "These numbers aren't settled, and are only for information. With the Fermi level at the valence-band top, the formation energy came out at 0.77 eV at a charge of +2, 1.51 eV at +1 and 3.72 eV at −1. Counted from the valence-band top, the runs put the level (+2/+1) at 0.74 eV, the level (+1/0) at 0.83 eV and the level (0/−2) at 0.99 eV.", "With the Fermi level less than 0.55 eV below the conduction-band bottom its energy is below zero, so it would form until it had pushed the Fermi level back.", "The size correction reaches 2.5 eV, so the energy at a charge of −3 and −4 is less sure. At a charge of +2 it has in effect become Se on Si's site beside a vacancy of Se. No barrier to that change was calculated, so a plain vacancy may persist, with other levels. Only the nearest neighbours are listed, so longer bonds may be left out."], "on_the_method": {"known_error": "This sort of defect wasn't checked systematically, but donors' levels deeper than 0.1 eV were 0.4 eV from measured ones on average, and anion vacancies' 0.6 eV; formation energies were 0.5 eV off for Schottky and Frenkel pairs, nearly all in halides, and a like calculation of neutral oxygen vacancies was 0.8 eV off."}}, "run_times": {"this_property": ["Our DFT code, r²SCAN single point (24 atoms, 36 k-points): 37 s on 4 vCPUs (Intel Xeon).", "Our DFT code, HSE06 single point with band energies (24 atoms, 36 k-points, bands at 2 k-points): 7.5 min on 32 vCPUs (Intel Xeon).", "Our DFT code, r²SCAN single point with band energies (24 atoms, 45 k-points, bands at 4 k-points): 41 s on 4 vCPUs (Intel Xeon).", "Our DFT code, r²SCAN DFPT Γ-point phonons, permittivity and Born charges with their ground state (24 atoms, 45 k-points, 288-point k-mesh for the field's response in a reduced basis): 69 min on 16 vCPUs (AMD EPYC).", "pydefect, finite-size charge corrections, 52 runs: 2 to 6 s each on 4 vCPUs (AMD EPYC), summing to 2.5 min.", "Its runs, timed or not, include those on the perfect crystal, and any on an element, but not those behind its hull of competing phases."]}}